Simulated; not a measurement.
{"formula": "Li4Ga3Si3O12Cl", "space_group": "P-43n", "property": "lattice thermal conductivity", "of": {"temperature_K": 300}, "method": {"name": "the phonons' Boltzmann equation with three-phonon, four-phonon and isotope scattering, and wave-like tunnelling between branches, on forces from r²SCAN", "program": "The DFT code, phono3py 4.13 and FourPhonon 1.3, with our own scripts for the force constants", "known_error": "In our test of r²SCAN near 300 K on 44 crystals that are bonded in three dimensions, it lay typically 13% above single crystals' measured values and 50% above polycrystals', and one in ten was off by a factor of 2."}, "notes": ["The crystal is taken as perfectly ordered, and any mixing of its elements on one kind of site, as in a solid solution, would usually lower the conductivity, and greatly if their masses differ widely.", "The conductivity is a mean over directions, for the perfect lattice as it is at 0 K, whether or not that survives to this temperature.", "The force constants were fitted to the forces in 32 randomly displaced supercells, with Born charges found by perturbation theory with r²SCAN.", "The strongest bonds set the cubic forces' share, which says little of a loosely held atom.", "The carriers' medians are weighted by the heat that each mode carries, and that of the free path needn't be the product of the other two. These medians follow whichever modes still carry the heat, so more scattering can raise them.", "Branches are counted from the lowest at each wavevector.", "The phonons' mesh has 125 wavevectors, and a listed mode's share of the heat is that of all its equivalent wavevectors together. The modes nearest Γ also stand for the longer waves that the mesh misses, so their shares, and those of the lowest frequencies, depend on the mesh.", "Tunnelling between branches is in the conductivity, and is left out of the shares of the heat and of the medians.", "Wavevectors q are in the reciprocal axes of the conventional cell.", "The remaining notes are on the crystal's structure and ground state.", "The gap in r²SCAN is typically 20 to 30% too narrow, by our tests."], "values": {"conductivity_W_per_m_K": 7.8, "isotopically_pure_conductivity_W_per_m_K": 7.9, "conductivity_in_100_nm_grains_W_per_m_K": 4.0, "frequency_below_which_heat_is_carried_in_100_nm_grains_cm-1": {"50%": 61, "90%": 121}, "percent_of_heat_by_the_lowest_three_branches_in_100_nm_grains": 70, "lattice_thermal_diffusivity_mm2_per_s": 3.7, "isochoric_heat_capacity_MJ_per_m3_K": 2.13, "heat_carriers": {"median_free_path_nm": 83, "median_speed_km_per_s": 2.9, "median_lifetime_ps": 29, "percent_of_heat_capacity_that_carries_half_the_heat": 0.74}, "frequency_below_which_heat_is_carried_cm-1": {"50%": 51, "90%": 90}, "percent_of_heat_by_frequency_cm-1": {"0 to 40": 27, "40 to 60": 31, "60 to 80": 28, "80 to 100": 8, "100 to 120": 1, "120 to 140": 1, "over 140": 4}, "percent_of_heat_by_branch": {"1": 34, "2": 34, "3": 15, "4": 5, "5": 3, "6": 2, "7 to 138": 7}, "modes_that_carry_the_most_heat": [{"branch": 1, "at": "q = (1/5, 0, 0)", "equivalent_wavevectors": 6, "frequency_cm-1": 27, "speed_km_per_s": 3.5, "lifetime_ps": 110, "percent_of_heat": 10.9}, {"branch": 2, "at": "q = (1/5, 0, 0)", "equivalent_wavevectors": 6, "frequency_cm-1": 27, "speed_km_per_s": 3.5, "lifetime_ps": 110, "percent_of_heat": 10.9}, {"branch": 2, "at": "q = (1/5, 1/5, 0)", "equivalent_wavevectors": 12, "frequency_cm-1": 40, "speed_km_per_s": 3.4, "lifetime_ps": 47, "percent_of_heat": 7.4}, {"branch": 1, "at": "q = (2/5, 1/5, 0)", "equivalent_wavevectors": 24, "frequency_cm-1": 51, "speed_km_per_s": 3.1, "lifetime_ps": 29, "percent_of_heat": 5.9}, {"branch": 1, "at": "q = (1/5, 1/5, 0)", "equivalent_wavevectors": 12, "frequency_cm-1": 30, "speed_km_per_s": 2.6, "lifetime_ps": 56, "percent_of_heat": 5.3}, {"branch": 2, "at": "q = (2/5, 1/5, 1/5)", "equivalent_wavevectors": 24, "frequency_cm-1": 61, "speed_km_per_s": 2.9, "lifetime_ps": 29, "percent_of_heat": 5.0}, {"branch": 3, "at": "q = (1/5, 1/5, 0)", "equivalent_wavevectors": 12, "frequency_cm-1": 64, "speed_km_per_s": 5.4, "lifetime_ps": 11, "percent_of_heat": 4.7}, {"branch": 2, "at": "q = (2/5, 1/5, 0)", "equivalent_wavevectors": 24, "frequency_cm-1": 60, "speed_km_per_s": 2.8, "lifetime_ps": 27, "percent_of_heat": 4.5}], "heat_capacity_weighted_anharmonic_linewidth_percent_of_frequency": 1.8, "cubic_forces_at_classical_thermal_displacements_percent_of_harmonic": 15, "four_phonon_percent_of_heat_carrying_phonons_scattering": 7, "tunnelling_percent_of_conductivity": 7}, "structure": {"cell": {"a": 8.495}, "sites": [["Li", "8e", 0.171, 0.171, 0.171], ["Ga", "6c", 0.25, 0.5, 0], ["Si", "6d", 0.25, 0, 0.5], ["O", "24i", 0.0998, 0.3739, 0.6453], ["Cl", "2a", 0, 0, 0]], "relaxed_in": "r²SCAN", "starting_structure": "a calculated one from the Materials Project"}, "ground_state": {"method": "r²SCAN", "program": "dft", "energy_above_hull_meV_per_atom": 5, "magnetic_order": "none"}, "notes_on_the_results": {"notes": ["The conductivity would be 7% higher without four-phonon scattering, and unchanged in the relaxation-time approximation.", "Our own correction for the longest sound waves, which phono3py's mesh samples poorly, gives 18% of the conductivity.", "The grains' walls are taken to scatter every phonon. The conductivity in grains includes 0.50 W/(m K) of tunnelling, which was calculated again with the walls' scattering added to the modes' widths.", "Tunnelling isn't calculated again for the mean values without four-phonon scattering and with one isotope of each element, but is held at 0.52 W/(m K).", "By the fitted force constants, the lowest optical mode at Γ is 99 cm⁻¹, with 45% of its kinetic energy on Ga, 35% on O and 11% on Si; and the lowest mode of the waves that double the cell, at M, is 63 cm⁻¹, with 46% of its kinetic energy on Ga, 35% on O and 16% on Si. A mode can be low because its atoms are heavy, so these shares needn't show which atom is held most loosely.", "A separate calculation of its harmonic spectrum, by frozen waves, found no imaginary mode at its own wavevectors."]}, "run_times": {"this_property": ["Drawing of randomly displaced supercells: 3 s on 4 vCPUs (AMD EPYC).", "r²SCAN single point, 36 runs: from 8 s (138 atoms, 1 k-point) to 41 s (230 atoms, 4 k-points) on 16 vCPUs, summing to 11 min.", "r²SCAN DFPT permittivity and Born charges with their ground state (46 atoms, 3×3×3 k-mesh, further k-points of its own for the field's response): 23 s on 16 vCPUs (AMD EPYC).", "phono3py and FourPhonon, phonon Boltzmann transport with three-phonon scattering and randomly sampled four-phonon processes, after a fit of force constants to given forces (46 atoms, 125 three-phonon q-points): 3.9 min on 16 vCPUs (AMD EPYC).", "Together these used 4.1 vCPU-hours."]}}